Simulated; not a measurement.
{"formula": "Yb2(CN2)3", "space_group": "R-3c", "property": "effective masses", "method": {"name": "r²SCAN without spin–orbit coupling or phonons, as the bare bands' conductivity masses, averaged over each edge's carriers at 300 K", "program": "The DFT code and BoltzTraP2 26.3.1", "known_error": "We have no test on magnets or on bands as narrow as its electrons', whose masses depend strongly on the functional, and whose real carriers often hop as small polarons."}, "notes": ["A carrier's mass is the harmonic mean over directions.", "The distance to the next band is the least at one k-point, among the states within 0.1 eV of the edge.", "The masses are averaged over magnetic domains.", "A density-of-states mass is that of one band with both spins which would hold as many carriers.", "Spin–orbit coupling on its heavy atoms can change the masses markedly.", "The moments are held in their order, which a real crystal may have lost at 300 K. Another order, even of nearly the same energy, can halve or double a heavy mass.", "Coordinates of k are in the reciprocal axes of the conventional cell.", "The remaining notes are on the crystal's structure and ground state.", "r²SCAN binds trivalent Yb too weakly, by about 0.6 eV for each Yb atom beyond its usual error, and divalent YbCl₂ by 0.4, in our tests against measurement. It also puts Yb's filled 4f levels too high, which narrows the gap of a compound of divalent Yb or closes it.", "Beside the open 4f shell of trivalent Ce, Eu or Yb, the gap in r²SCAN usually opens at the 4f levels, and was 4 to 8 times too narrow in our tests on five oxides.", "r²SCAN can choose the wrong magnetic order, or give one to a crystal that really has none."], "caution": "Some of these results are doubtful; see the notes after them.", "values": {"electron_mass_mₑ": 28, "electron_masses_by_direction_mₑ": {"in the ab plane": 38, "along c": 19}, "electron_density_of_states_mass_mₑ": 16, "effective_density_of_conduction_states_at_300_K_per_cm3": 1.6e+21, "conduction_bottom_at": "near k = (0.34, 0.34, 0)", "distance_to_the_next_conduction_band_of_its_spin_eV": 0.0, "distance_to_the_conduction_bottom_of_the_other_spin_eV": 4.12, "hole_mass_mₑ": 2.1, "hole_masses_by_direction_mₑ": {"in the ab plane": 3.0, "along c": 1.3}, "hole_density_of_states_mass_mₑ": 1.2, "effective_density_of_valence_states_at_300_K_per_cm3": 3.4e+19, "valence_top_at": "zone-boundary point k = (0, 0.5, 1)", "distance_to_the_next_valence_band_of_its_spin_eV": 0.07, "distance_to_the_valence_top_of_the_other_spin_eV": 0.18}, "structure": {"cell": {"a": 6.293, "c": 29.728}, "sites": [["Yb", "12c", 0, 0, 0.1641], ["C", "18e", 0.2968, 0, 0.25], ["N", "36f", 0.0049, 0.4076, 0.9557]], "relaxed_in": "r²SCAN", "starting_structure": "a calculated one from the Materials Project"}, "ground_state": {"method": "r²SCAN", "program": "dft", "energy_above_hull_meV_per_atom": 0, "magnetic_order": "ferromagnetic", "kind_of_order_is_decided_in_this_method": false}, "notes_on_the_results": {"notes": ["The conduction band comes within 0.02 eV of its bottom at the zone-boundary point k = (0, 0.5, 1) too.", "HSE06 puts the valence top in the other spin, so the holes' masses may differ from these.", "The gap of these bands, 0.35 eV, is well under HSE06's, 3.31, so their edges may be other states than the real ones, or have other shapes.", "The remaining notes are on the crystal's structure and ground state.", "Learned potentials relaxed some other structures of this formula and put them higher, and DFT didn't calculate them, so one may still be lower.", "A distortion to a lower symmetry strains the crystal by up to 0.2% and shifts atoms by up to 0.02 Å, which is averaged out in the structure that is given."]}, "run_times": {"this_property": ["r²SCAN single point with band energies, 6 runs (22 atoms, 108 k-points, spin-polarised): from 6.0 min (bands at 1 k-point) to 9.5 min (bands at 320 k-points) on 16 vCPUs (AMD EPYC), summing to 42 min.", "BoltzTraP2, band interpolation and Boltzmann transport (22 atoms, 14 bands, 369 irreducible k-points): 10 s on 4 vCPUs (AMD EPYC).", "Together these used 11 vCPU-hours."]}}